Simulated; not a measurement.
{"fragment": "CHNH2", "formula": "CH3N", "face": "CsCl-type RuSi(110)", "about": "Part of a network of reactions for the thermal atomic layer deposition of RuSi on itself. The slab was cut from the crystal at rev-vdW-DF2's lattice (a = 2.931 Å), and is 6.3 Å thick, with its lowest 50% of atoms held and Ru and Si outermost. In rev-vdW-DF2 it had the lowest surface energy of 8 endings of 5 low-index faces that aren't polar, each in its smallest cell, at chemical potentials midway between those of the film's equilibria with its two neighbouring solids. In rev-vdW-DF2's tests of this slab with Cl, CO and an adatom, a finer k-mesh than the energies' moved an energy of adsorption by up to 0.03 eV (1.5%), a wider cell (where the site was the same) by 0.02 eV (1.1%), and more held layers by 0.04 eV (2.2%), where the percentages are of those energies' mean size. The film is taken to be this form of the crystal, though it may grow in another, or be amorphous.", "method": "Plane-wave PAW DFT. rev-vdW-DF2 made the structures and vibrations, from starts that learned potentials proposed, and r²SCAN+rVV10, optB88-vdW and RPBE are single points on those structures. optB88-vdW is close kin to rev-vdW-DF2, so their agreement shows little, and RPBE has no dispersion, so it binds large fragments too weakly. A star marks what is adsorbed. Each fragment is alone in its cell on a clean face, where a film that grows is crowded and rough. Energies are electronic, with no zero-point energy unless they say so. The slab is Ru32Si32, with its lowest 32 atoms held, in a cell of 0.97 nm² by 22.5 Å, with a dipole correction. Its k-mesh is 2×2 shifted for structures and 3×3 for energies, which are extrapolated from a Gaussian smearing of 0.2 eV. Each energy had a search for lower electronic states. rev-vdW-DF2's also tested for a magnet, and the other methods have spin only where it found one. Free molecules and solids were relaxed in rev-vdW-DF2 too, in cells and meshes of their own, and each method has one cutoff for them and the slab. Atoms count as bonded within 1.22 times the sum of their covalent radii plus 0.1 Å, and hollows of different stacking aren't told apart. Wavenumbers are with the slab held still, so by the reduced mass the stretch of a bond to one of its atoms is too low, by up to about half where that atom is much the lighter.", "search": "The learned potential PET-MAD relaxed 40 starts, which were made by docking it at random sites. It then tried 16 changes to the lowest. Another learned potential relaxed 96 more starts. DFT relaxed 3 of the proposed structures.", "known_errors": ["Against 9 binding energies of H, O and small molecules on Ru, Rh and Ir, derived from measurements, the mean absolute error was 0.33 eV (29% of the mean size) in rev-vdW-DF2, 0.49 (43%) in r²SCAN+rVV10, 0.33 (29%) in optB88-vdW and 0.29 (25%) in RPBE. In rev-vdW-DF2, all of them were too strong. RPBE's error is mostly that of NH₃ and two alkanes, which it binds too weakly or not at all. In rev-vdW-DF2, 7 differences between them of over 0.2 eV (0.61 on average) were 25% off, and 100% had the right sign. So rev-vdW-DF2 missed our pass mark (0.2 eV and 25%, with differences under 50% off and 85% right in sign). Trends between faces are barely tested. No measured case had a halogen, a precursor or a large ligand, or was on Mo or a compound.", "A random 75 early fragments were searched again, about three times as hard and from another seed. In rev-vdW-DF2 that found a state over 0.1 eV lower (3% of a mean formation energy) in 6 of them, by at most 0.8 eV. The larger ones among them had had about 50 to 65 starts on PET-MAD, where later ones have 112."], "formation_energy_eV": {"reaction": "CH4(g) + NH3(g) → CHNH2* + 2 H2(g)", "rev-vdW-DF2": 1.19, "r²SCAN+rVV10": 1.36, "optB88-vdW": 1.2, "RPBE": 1.87, "range": "0.68 eV, 48% of their mean size (0.17 eV without RPBE)", "signs": "agree"}, "in_rev-vdW-DF2": {"bonded": "C to 1 Ru", "bonds_to_the_slab_Å": {"C1–Ru(s)": [2.0]}, "own_bonds_Å": {"C1–H2": 1.1, "C1–N3": 1.32, "N3–H4": 1.02, "N3–H5": 1.02}, "bader_charge_e": 0.08, "bader_charges_e": {"C1": 0.39, "H2": 0.04, "N3": -1.14, "H4": 0.4, "H5": 0.4}, "work_function_eV": {"clean": 5.14, "with_it": 3.99}, "d_band_centre_of_the_bonded_atoms_when_clean_eV": -1.33, "largest_move_of_a_slab_atom_Å": 0.17, "wavenumbers_cm-1": "53 100 123 294 500 506 627 986 1071 1325 1369 1590 2972 3329 3480", "poses_and_their_eV_above_it_on_the_structures_mesh": [["C to 1 Ru", 0.0], ["C to 1 Ru and 1 Si; N to 1 Ru", 0.18], ["C to 2 Ru and 1 Si; H to 1 Ru; N to 1 Ru", 0.27]], "structure_Å": "C1 0.00 0.00 2.02; H2 0.56 0.77 2.57; N3 -0.61 -0.82 2.86; H4 -1.17 -1.60 2.51; H5 -0.53 -0.72 3.87; Ru(s) -0.01 -0.02 0.02"}, "run_times": ["a search for a fragment's poses with the learned potential PET-MAD (69 atoms): 116 s on 16 vCPUs (AMD EPYC).", "relaxations with a learned potential, and not DFT (69 atoms): 12 s on one shared H100.", "rev-vdW-DF2 relaxation of a slab, 4 runs (64 to 69 atoms): 22 to 119 s each on 16 vCPUs (AMD EPYC, Intel Xeon).", "rev-vdW-DF2 single point on a slab, with a search for lower electronic states, 3 runs (64 to 69 atoms): 13 to 432 s each on 16 vCPUs (AMD EPYC, Intel Xeon).", "r²SCAN+rVV10 single point on a slab, with a search for lower electronic states, 2 runs (64 to 69 atoms): 57 to 68 s each on 16 vCPUs (AMD EPYC).", "optB88-vdW single point on a slab, with a search for lower electronic states, 2 runs (64 to 69 atoms): 25 to 32 s each on 16 vCPUs (AMD EPYC).", "RPBE single point on a slab, with a search for lower electronic states, 2 runs (64 to 69 atoms): 15 to 22 s each on 16 vCPUs (AMD EPYC).", "rev-vdW-DF2 force constants of an adsorbate by finite differences in the DFT code (69 atoms): 280 s on 16 vCPUs (AMD EPYC)."]}